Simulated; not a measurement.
{"formula": "NiPdPtAl", "space_group": "I-4m2", "property": "Bader charges", "method": {"name": "r²SCAN, with Bader's analysis of the density", "program": "our DFT code", "known_error": "In our tests on over 100 crystals, our DFT code's and VASP's mean charges of an element differed by 0.01 e in the median, and by about 0.3 e at most, in perchlorates, where our DFT code's match a calculation with all the electrons."}, "notes": ["A Bader charge is not an oxidation state: in a salt it's usually smaller, and in an alloy it also counts how the atoms share the space.", "Our own script averages the atoms' charges, and gives any maximum of the density on a bond between two like atoms of a non-metal or metalloid to those atoms.", "Electrons between the atoms, as in an electride, count as an atom's unless the density has a maximum there.", "The values leave out spin–orbit coupling.", "The remaining notes are on the crystal's structure and ground state.", "r²SCAN can give a metal moments that are too large, or that the real one lacks, and can choose the wrong order."], "caution": "The crystal's structure or ground state is in some doubt; see the notes after the results.", "values": {"mean_charges_e": {"Ni": 0.24, "Pd": -0.77, "Pt": -1.55, "Al": 2.07}, "mean_basin_volumes_Å3": {"Ni": 10.5, "Pd": 17.0, "Pt": 21.1, "Al": 5.3}}, "structure": {"cell": {"a": 4.337, "c": 5.739}, "sites": [["Ni", "2a", 0, 0, 0], ["Pd", "2c", 0, 0.5, 0.25], ["Pt", "2d", 0, 0.5, 0.75], ["Al", "2b", 0, 0, 0.5]], "relaxed_in": "r²SCAN", "starting_structure": "a calculated one from the Alexandria database"}, "ground_state": {"method": "r²SCAN", "program": "our DFT code", "energy_above_hull_meV_per_atom": 66, "magnetic_order": "ferromagnetic", "kind_of_order_is_decided_in_this_method": false}, "notes_on_the_results": {"notes": ["The remaining notes are on the crystal's structure and ground state.", "The crystal's relaxation began in space group F-43m with 4 atoms in the primitive cell, and didn't keep that symmetry.", "The magnetic order is undecided, since the lowest states are too close to rank with confidence."]}, "run_times": {"this_property": ["Our DFT code, r²SCAN single point with Bader charges (16 atoms, 1,024 k-points, spin-polarised): 9.7 min on 16 vCPUs (Intel Xeon)."]}}